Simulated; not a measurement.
{"formula": "BaSrSnSe4", "space_group": "Ama2", "property": "large polarons", "method": {"name": "r²SCAN+rVV10, by Fröhlich's model and Feynman's solution of it, from the band masses, the Born charges and the vibrations at Γ, with the response to a field in r²SCAN", "program": "dft", "known_error": "In our tests on six simple semiconductors and halides, the electrons' coupling lay within 20% of the value that follows from measurements in five (listed by Devreese, arXiv:cond-mat/0004497) and was half of it in CuCl (whose measured phonon we took from memory), and holes, edges of d or f bands and compounds of Pb, Bi or Po weren't tested."}, "notes": ["Spin–orbit coupling is left out. Where an edge is made of the levels of Sn or Se, other than s levels, it can change that carrier's mass severalfold, and the other values change with the mass.", "Masses are in electron masses, at the polar phonons' energy from each band edge, and α is the Fröhlich coupling. The model leaves out short-range forces, which can trap a carrier whatever its α.", "Here k is in the reciprocal vectors of the cell that is given.", "The remaining notes are on the crystal's structure and ground state.", "The gap in r²SCAN+rVV10 is typically 20 to 30% too narrow, by our tests.", "With spin–orbit coupling a gap in r²SCAN+rVV10 is usually too narrow, so it needn't be nearer the real one than the gap without."], "caution": "Some of these results are doubtful; see the notes after them.", "structure": {"cell": {"a": 10.942, "b": 10.936, "c": 7.542}, "sites": [["Ba", "4a", 0, 0, 0], ["Sr", "4b", 0.25, 0.1944, 0.4575], ["Sn", "4b", 0.25, 0.2788, 0.9792], ["Se", "4b", 0.25, 0.0758, 0.8113], ["Se", "4b", 0.25, 0.4396, 0.7395], ["Se", "8c", 0.0605, 0.2785, 0.1739]], "relaxed_in": "r²SCAN+rVV10", "starting_structure": "a calculated one, made by putting other elements into a structure from the Materials Project or the Crystallography Open Database and relaxing it with the learned potential PET-OMat"}, "values": {"electron_frohlich_coupling": null, "electron_polaron_binding_meV": null, "electron_polaron_mass_m_e": null, "hole_frohlich_coupling": null, "hole_polaron_binding_meV": null, "hole_polaron_mass_m_e": null, "mean_longitudinal_polar_phonon_meV": null}, "ground_state": {"method": "r²SCAN+rVV10", "program": "dft", "energy_above_hull_meV_per_atom": 20, "magnetic_order": "none"}, "notes_on_the_results": {"notes": ["A vibration at Γ is imaginary, at 25i cm⁻¹, so the crystal would distort. That vibration's kinetic energy is 52% Sr and 42% Se.", "ε∞ is 5.43. What follows is for the undistorted crystal, and leaves out any vibration that stays imaginary with the long wave's own field. By the others, 1/ε∞ − 1/ε₀, as a mean over directions, is 0.0922. The longitudinal polar modes that screen most lie between 9 and 31 meV. One mean stands for them only roughly. Of all this, only ε∞ counts as a value.", "Electrons, at Γ: the conductivity mass is 0.37, and α uses ⟨√m⟩² = 0.38. Summed over the polar modes, α is 1.58, and with a mean phonon of 19 meV the length √(ħ/2mω) is 23.3 Å. The polaron is bound by 30.1 meV, and its mass is 0.50. None of these numbers for the electrons counts as a value, since the crystal would distort, and since in r²SCAN+rVV10 another valley at the zone-boundary point k = (0, 1, 0), or a flat stretch of the band, lies within 0.05 eV of their edge, and the model leaves that out.", "Holes, at Γ: the conductivity mass is 0.85, and α uses ⟨√m⟩² = 0.95, over 2 bands. Summed over the polar modes, α is 2.48, and with a mean phonon of 19 meV the length √(ħ/2mω) is 14.6 Å. The polaron is bound by 48.0 meV, and its mass is 1.7. With the band's anisotropy, the coupling is taken to add to the polaron's mass as α = 3.23 would in a round band. The bands' mixing, which is left out, would make the polaron heavier. By direction and band, the masses run from about 0.25 to 2.7 or more, so one mass stands for them only roughly. None of these numbers for the holes counts as a value, since the crystal would distort."]}, "run_times": {"this_property": ["r²SCAN+rVV10 finite-difference Γ-point phonons with their ground state (14 atoms, 32 k-points): 2.1 min on 16 vCPUs (AMD EPYC).", "r²SCAN DFPT permittivity and Born charges with their ground state (14 atoms, 32 k-points, further k-points of its own for the field's response): 27 s on 16 vCPUs (AMD EPYC).", "r²SCAN+rVV10 single point with band energies (14 atoms, 32 k-points, bands at 56 k-points): 23 s on 16 vCPUs (AMD EPYC).", "r²SCAN+rVV10 single point with band energies, 3 runs (14 atoms, 32 k-points, bands at 4 k-points): 21 to 25 s each on 4 vCPUs (AMD EPYC), summing to 70 s.", "Together these used 51 vCPU-minutes."]}}